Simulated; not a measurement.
{"material": "amorphous SiO₂/largely crystalline HfO₂ with an oxide layer of 50% Lu and 50% Pa", "family": "dipole layers between amorphous silica and largely crystalline hafnia", "design": {"dopant": "Lu", "codopant": "Pa", "share": 50}, "added_cations_1e14_per_cm2": {"Lu": 3.63, "Pa": 3.63}, "method": "Learned potentials made this structure. NEP89 quenched the two films, and PET-MAD relaxed them, and then, with every mass set to 25 u, melted the middle of the stack at 5000 K, held it at 3200 K for 4.5 ps, cooled it to 1400 K in 9 ps and then to 100 K, and relaxed it. r²SCAN at 500 eV (PAW, Γ point, dipole correction) then relaxed it for up to 12 steps, towards 0.12 eV/Å. Atoms tagged 0 stayed where the potentials put them, and those tagged 2 moved as one body. The undoped stacks' and crystalline oxides' values were calculated beforehand in the DFT code, with the same PAW files. A threshold shift is the vacuum step of a blank, which is the same stack with a layer of HfO₂, less this stack's.", "check_against_measurements": "This method missed its check: for six elements, differences between mean shifts were 0.32 V off, where 0.25 was allowed and predicting no change gives 0.44. That supports a large change's direction, and not its size. The other quantities are unchecked. No measured shift was compared for Lu. No measured shift was compared for Pa.", "limits": "There is no silicon channel, gate metal or fixed charge, and the layer was put at the interface by hand. The potentials have no explicit long-range electrostatics. PET-MAD's energies favour large dipoles more than r²SCAN's do, so it probably exaggerates differences between layers. The slab's free faces can set its gap. The melt's height is fixed by an assumed volume for each oxide, which the added thickness mostly repeats.", "note": "This is one small glass. Its step scatters from glass to glass by 0.6 to 1.2 V, depending on the layer, so only the mean of many is a prediction. A state's shares are as the DFT code divides it among the atoms, and another division would give other shares.", "zero_of_the_shifts": "The blank only adds HfO₂ to HfO₂, which should shift nothing, yet its vacuum step lies 0.26 ± 0.05 V from that of the stack with no layer, for an unknown cause. So the zero of these shifts is unsure by about that much, and those from the blank were mostly more negative than the measured ones.", "threshold_shift_of_all_cells_V": {"mean": 0.011, "standard_error": 0.061, "cells": 128, "mean_from_the_stack_with_no_layer": 0.276}, "r2SCAN": {"vacuum_step_hafnia_less_silica_eV": -1.369, "slab_gap_eV": 2.862, "highest_filled_state_shares": {"O": 0.94, "Si": 0.0, "Hf": 0.04, "Pa": 0.0, "Lu": 0.01}, "lowest_empty_state_shares": {"O": 0.13, "Si": 0.0, "Hf": 0.01, "Pa": 0.86, "Lu": 0.0}, "threshold_shift_V": 0.635, "largest_force_left_eV_per_angstrom": 0.5, "dopants": {"Lu": {"effective_coordination_number": 5.42, "oxygen_bond_angstrom": 2.18, "share_of_its_oxygens_on_Si": 0.33, "share_of_its_oxygens_on_Hf": 0.71}, "Pa": {"effective_coordination_number": 5.82, "oxygen_bond_angstrom": 2.185, "share_of_its_oxygens_on_Si": 0.25, "share_of_its_oxygens_on_Hf": 0.6}}, "Si_O_Si_bridges": 40, "oxygens_on_one_Si": 16, "O_O_bonds": 0}, "structure_from_the_learned_potentials": {"cell_angstrom": [10.5, 10.5, 29.0], "elements": "O O Si O O O O O O O Si O O O Si Si O O Si Si O O Si Si O O Si O Si Si O Si Si Si Si Si O Si Si O Si O Si O O O O O Si O O O O O O Si O O O O O O O Si O O Si O O O O O O Hf Hf Hf O O O Hf O O O O O Hf O O O Hf Hf Hf O O O Hf O O O O O Hf O O O O O O O Hf O O O O Hf O Hf O O Hf Hf O O O Hf O O O O O Hf O Hf Hf Hf Hf O Hf O O O Hf O Hf O O O O Pa O O Pa O O O Lu Pa O Pa O O O Lu Lu Lu O O O", "tags": "101000101101001011110110100000111000111111111010111100001000001000010111221122212111221111121222212112122121221211111212211122222221111211122221111111111111111111111111", "positions_angstrom": [[8.501, 8.88, 9.898], [10.096, 2.97, 5.926], [1.291, 9.82, 11.093], [10.276, 7.886, 8.049], [8.275, 9.634, 7.406], [0.673, 5.413, 7.168], [8.445, 5.253, 10.101], [6.567, 9.819, 5.261], [0.987, 6.447, 9.614], [1.563, 0.759, 11.748], [7.968, 6.648, 6.275], [7.931, 9.144, 12.58], [10.433, 0.871, 7.471], [6.603, 4.826, 8.267], [9.471, 5.952, 13.607], [10.237, 1.318, 5.916], [6.903, 4.062, 15.246], [9.766, 3.091, 11.065], [9.071, 2.011, 12.152], [3.744, 7.95, 10.89], [8.426, 7.992, 5.419], [3.612, 2.16, 11.029], [8.139, 3.335, 14.543], [3.906, 7.888, 7.825], [4.788, 5.194, 13.167], [9.047, 0.356, 5.292], [1.273, 0.52, 8.302], [5.052, 3.951, 6.446], [8.095, 9.594, 5.793], [8.754, 8.41, 8.358], [9.347, 4.371, 14.131], [4.868, 6.019, 11.847], [3.124, 2.687, 9.55], [2.573, 0.771, 5.762], [4.541, 2.48, 6.896], [5.128, 10.182, 5.926], [2.565, 8.869, 11.464], [1.105, 10.233, 16.044], [8.866, 9.578, 11.325], [0.056, 5.884, 12.472], [6.907, 4.7, 9.816], [5.12, 7.676, 11.785], [2.762, 1.687, 12.325], [2.585, 4.145, 9.729], [3.339, 6.344, 11.169], [2.347, 10.496, 7.197], [7.47, 5.407, 17.825], [4.578, 6.407, 7.676], [8.957, 3.705, 9.802], [2.171, 2.991, 13.209], [5.772, 5.274, 10.752], [7.414, 3.119, 9.946], [7.896, 7.128, 7.844], [5.435, 1.147, 6.608], [3.135, 2.264, 6.1], [9.962, 4.317, 6.888], [8.706, 0.708, 11.269], [4.354, 2.448, 8.503], [2.32, 7.533, 7.586], [6.473, 6.124, 5.918], [8.878, 5.3, 6.165], [1.109, 0.936, 5.081], [4.086, 8.37, 9.376], [0.96, 6.769, 8.062], [9.624, 3.639, 8.335], [4.681, 8.892, 6.811], [5.628, 5.337, 7.069], [1.852, 1.823, 9.014], [3.78, 10.468, 5.002], [10.415, 9.217, 11.682], [10.204, 1.797, 13.248], [1.086, 9.933, 9.485], [5.945, 5.546, 21.987], [7.2, 2.044, 23.569], [3.606, 3.958, 18.54], [6.018, 1.974, 19.673], [8.668, 5.548, 22.174], [5.945, 2.045, 21.986], [5.908, 0.295, 23.943], [5.933, 5.327, 16.451], [5.906, 7.301, 23.943], [9.983, 0.359, 20.438], [4.096, 4.46, 16.571], [10.27, 7.171, 20.142], [0.653, 3.797, 23.935], [9.784, 7.296, 22.462], [0.49, 7.554, 17.396], [4.94, 7.243, 20.422], [2.117, 0.724, 19.83], [3.463, 0.014, 18.5], [3.785, 8.242, 15.232], [7.202, 9.043, 23.569], [7.11, 10.498, 15.584], [3.42, 2.047, 22.183], [5.948, 9.042, 21.985], [9.782, 3.796, 22.461], [0.654, 0.296, 23.936], [9.875, 1.871, 18.217], [8.67, 9.046, 22.175], [4.702, 3.849, 20.258], [4.506, 2.607, 14.978], [4.532, 7.299, 22.473], [1.746, 8.947, 15.227], [8.349, 7.295, 23.992], [3.094, 3.797, 23.995], [2.582, 5.773, 19.239], [5.906, 3.799, 23.944], [9.999, 3.756, 20.348], [8.347, 3.796, 23.987], [1.944, 9.045, 23.568], [9.971, 6.865, 14.88], [0.652, 7.296, 23.936], [1.561, 10.24, 17.603], [1.342, 4.601, 15.429], [6.342, 5.57, 19.93], [7.095, 2.201, 17.808], [1.255, 6.7, 15.729], [0.696, 5.54, 21.979], [9.184, 9.303, 18.463], [1.946, 5.544, 23.567], [7.201, 5.546, 23.568], [4.808, 0.249, 20.31], [7.202, 0.295, 19.44], [3.122, 7.277, 16.848], [9.783, 0.297, 22.463], [3.417, 9.049, 22.183], [3.093, 0.297, 23.998], [3.418, 5.548, 22.181], [0.692, 2.044, 21.981], [8.349, 0.295, 23.99], [4.534, 0.297, 22.474], [3.97, 10.175, 16.296], [3.749, 7.341, 18.736], [0.61, 1.937, 19.888], [6.256, 9.121, 19.932], [4.534, 3.799, 22.471], [7.788, 7.934, 16.396], [0.542, 2.78, 14.707], [7.934, 6.494, 13.44], [0.694, 9.042, 21.981], [8.666, 2.046, 22.174], [1.946, 2.046, 23.567], [3.092, 7.297, 23.996], [0.732, 5.335, 19.817], [7.794, 2.535, 13.125], [1.763, 3.465, 19.061], [10.086, 5.249, 18.177], [5.274, 9.2, 14.138], [9.032, 7.241, 18.058], [2.782, 6.699, 14.37], [5.057, 8.981, 18.361], [5.1, 0.805, 14.834], [2.682, 8.773, 19.445], [9.046, 2.482, 15.634], [4.355, 1.99, 18.37], [0.644, 9.27, 19.654], [8.469, 0.558, 17.214], [3.714, 0.752, 13.219], [7.329, 8.311, 14.432], [9.963, 10.172, 15.965], [7.398, 7.353, 19.69], [7.218, 3.731, 19.976], [3.373, 4.452, 14.505], [8.657, 3.654, 18.423], [1.468, 5.243, 11.064], [5.074, 5.656, 18.388], [1.459, 1.241, 15.473], [5.51, 6.975, 15.463]]}, "structure_after_r2SCAN": {"cell_angstrom": [10.5, 10.5, 29.0], "elements": "O O Si O O O O O O O Si O O O Si Si O O Si Si O O Si Si O O Si O Si Si O Si Si Si Si Si O Si Si O Si O Si O O O O O Si O O O O O O Si O O O O O O O Si O O Si O O O O O O Hf Hf Hf O O O Hf O O O O O Hf O O O Hf Hf Hf O O O Hf O O O O O Hf O O O O O O O Hf O O O O Hf O Hf O O Hf Hf O O O Hf O O O O O Hf O Hf Hf Hf Hf O Hf O O O Hf O Hf O O O O Pa O O Pa O O O Lu Pa O Pa O O O Lu Lu Lu O O O", "tags": "101000101101001011110110100000111000111111111010111100001000001000010111221122212111221111121222212112122121221211111212211122222221111211122221111111111111111111111111", "positions_angstrom": [[8.514, 8.863, 9.892], [10.096, 2.97, 5.926], [1.359, 9.704, 11.061], [10.276, 7.886, 8.049], [8.275, 9.634, 7.406], [0.673, 5.413, 7.168], [8.51, 5.231, 10.113], [6.567, 9.819, 5.261], [1.034, 6.342, 9.598], [1.681, 0.596, 11.785], [7.968, 6.648, 6.275], [8.05, 9.173, 12.548], [10.433, 0.871, 7.471], [6.603, 4.826, 8.267], [9.855, 5.868, 13.838], [10.237, 1.318, 5.916], [7.268, 3.906, 15.127], [9.918, 3.109, 11.057], [9.361, 1.93, 12.123], [3.826, 7.887, 10.871], [8.426, 7.992, 5.419], [3.8, 1.743, 10.954], [8.521, 3.195, 14.468], [3.906, 7.888, 7.825], [5.159, 5.185, 13.145], [9.047, 0.356, 5.292], [1.273, 0.52, 8.302], [5.052, 3.951, 6.446], [8.095, 9.594, 5.793], [8.754, 8.41, 8.358], [9.661, 4.243, 13.924], [5.005, 6.0, 11.819], [3.199, 2.526, 9.641], [2.573, 0.771, 5.762], [4.541, 2.48, 6.896], [5.128, 10.182, 5.926], [2.611, 8.743, 11.437], [1.509, 9.963, 16.004], [8.986, 9.537, 11.286], [0.66, 6.069, 12.954], [6.977, 4.671, 9.79], [5.221, 7.657, 11.731], [2.988, 1.395, 12.313], [2.754, 3.939, 10.166], [3.448, 6.278, 11.192], [2.347, 10.496, 7.197], [7.925, 5.12, 17.498], [4.578, 6.407, 7.676], [9.022, 3.682, 9.821], [2.486, 2.726, 13.194], [5.831, 5.263, 10.679], [7.486, 3.096, 9.95], [7.896, 7.128, 7.844], [5.435, 1.147, 6.608], [3.135, 2.264, 6.1], [9.962, 4.317, 6.888], [9.002, 0.672, 11.18], [4.354, 2.448, 8.503], [2.32, 7.533, 7.586], [6.473, 6.124, 5.918], [8.878, 5.3, 6.165], [1.109, 0.936, 5.081], [4.128, 8.352, 9.367], [0.96, 6.769, 8.062], [9.624, 3.639, 8.335], [4.681, 8.892, 6.811], [5.628, 5.337, 7.069], [1.856, 1.833, 9.018], [3.78, 10.468, 5.002], [10.5, 9.057, 11.641], [10.484, 1.705, 13.231], [1.117, 9.91, 9.469], [6.517, 5.072, 21.807], [7.772, 1.57, 23.388], [4.07, 3.52, 18.362], [6.511, 1.567, 19.486], [9.24, 5.074, 21.994], [6.518, 1.571, 21.806], [6.48, -0.179, 23.763], [6.27, 5.123, 16.29], [6.478, 6.827, 23.763], [10.549, -0.116, 20.246], [4.508, 4.069, 16.378], [10.745, 6.688, 20.025], [1.225, 3.323, 23.755], [10.356, 6.823, 22.282], [1.081, 7.145, 17.48], [5.474, 6.801, 20.248], [2.735, 0.457, 19.727], [3.933, -0.37, 18.425], [4.191, 7.989, 15.175], [7.774, 8.569, 23.388], [7.468, 10.369, 15.287], [3.992, 1.573, 22.003], [6.52, 8.568, 21.805], [10.354, 3.322, 22.28], [1.226, -0.178, 23.756], [10.245, 1.383, 18.029], [9.242, 8.572, 21.995], [5.233, 3.36, 20.072], [5.089, 2.493, 14.406], [5.104, 6.825, 22.293], [2.124, 8.64, 15.217], [8.921, 6.821, 23.812], [3.666, 3.323, 23.815], [3.084, 5.309, 19.17], [6.478, 3.325, 23.764], [10.548, 3.279, 20.165], [8.919, 3.323, 23.807], [2.517, 8.571, 23.388], [10.179, 6.429, 15.374], [1.224, 6.822, 23.756], [1.95, 9.919, 17.566], [1.749, 4.34, 15.361], [6.874, 5.127, 19.752], [7.521, 1.674, 17.626], [1.72, 6.42, 15.677], [1.268, 5.067, 21.799], [9.708, 8.803, 18.37], [2.518, 5.07, 23.387], [7.773, 5.073, 23.388], [5.359, -0.196, 20.121], [7.72, -0.195, 19.271], [3.598, 6.866, 16.737], [10.355, -0.177, 22.282], [3.99, 8.575, 22.003], [3.665, -0.177, 23.818], [3.99, 5.074, 22.001], [1.264, 1.57, 21.801], [8.921, -0.179, 23.81], [5.106, -0.177, 22.294], [4.335, 9.89, 16.235], [4.192, 6.906, 18.643], [1.091, 1.484, 19.657], [6.75, 8.612, 19.754], [5.106, 3.325, 22.291], [8.2, 8.155, 16.486], [0.921, 2.534, 14.725], [8.444, 6.578, 13.492], [1.267, 8.568, 21.801], [9.238, 1.572, 21.994], [2.519, 1.572, 23.387], [3.664, 6.823, 23.816], [1.182, 4.892, 19.63], [8.093, 2.368, 13.107], [2.199, 3.036, 18.712], [10.492, 4.851, 18.006], [5.584, 9.051, 14.076], [9.494, 6.807, 17.745], [3.208, 6.473, 14.297], [5.533, 8.5, 18.195], [5.362, 0.628, 14.772], [3.192, 8.386, 19.336], [9.453, 2.482, 15.64], [4.866, 1.584, 18.172], [1.117, 8.702, 19.509], [8.832, -0.045, 17.218], [3.902, 0.442, 13.238], [7.614, 8.314, 14.43], [10.373, 9.901, 15.848], [7.923, 6.888, 19.498], [7.752, 3.321, 19.652], [3.738, 4.189, 14.315], [9.102, 3.214, 17.968], [1.524, 5.229, 11.153], [5.54, 5.219, 18.244], [1.874, 0.979, 15.443], [6.023, 6.874, 15.399]]}, "run_times": ["melt and quench of 2 cells with the learned potential PET-MAD, 64 runs (168 atoms): 2,762 to 5,632 s each on 4 vCPUs (AMD EPYC, Intel Xeon).", "r²SCAN relaxation, 128 runs (168 atoms): 359 to 2,607 s each on 16 vCPUs (AMD EPYC, Intel Xeon).", "HSE06 single point, 4 runs (168 atoms): 468 to 1,078 s each on 16 vCPUs (AMD EPYC, Intel Xeon)."]}